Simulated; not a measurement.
{"formula": "Y3MgN", "space_group": "Pmmm", "property": "optical response and colour of a metal", "method": {"name": "r²SCAN", "program": "dft", "known_error": "In our tests on 21 metals, its reflectance near 633 nm missed the measured one by 4 percentage points in the median, but by 19 to 28 in copper, TiN and AuAl₂, and in an earlier test by 38 in VN."}, "notes": ["The spectrum is that of independent particles, without local fields or spin–orbit coupling. The free electrons' damping isn't calculated, but taken as 0.1 eV. The transitions between bands are smeared by 0.1 eV, and their lifetimes, which would smooth peaks and dips, are left out.", "A reflectance is a flat surface's at normal incidence, and the colour is that of its mirror reflection in daylight. They and ε are means over polarisations. The film is free-standing and has that mean ε, and the sunlight is AM1.5G. The sphere is far smaller than the wavelength, and a value for a range is a mean over photon energy.", "The lowest plasmon is taken as the first energy at which ε₁ rises through zero with an ε₂ under 2, or under 5 if that zero is sharp. The strongest peak of energy loss can lie far higher."], "caution": "The crystal's structure or ground state is in some doubt; see the notes after the results.", "values": {"unscreened_plasma_energy_of_free_electrons_eV": 2.78, "least_unscreened_plasma_energy_over_polarisations_eV": 1.49, "polarisation_of_plasmon_and_onset": "along a", "lowest_plasmon_eV": 3.16, "interband_onset_eV": null, "width_of_clear_window_above_plasmon_eV": 0.0, "reflectance_percent": {"450 nm": 46, "550 nm": 55, "633 nm": 53, "650 nm": 52}, "permittivity_at_633_nm": {"ε1": -0.99, "ε2": 18}, "interband_ε2": {"0.5 eV": 47, "0.75 eV": 29, "1 eV": 24, "1.25 eV": 15, "1.5 eV": 13, "2 eV": 17, "3 eV": 6.1, "5 eV": 6.4}, "plasmonic_quality_−ε1/ε2_at_633_nm": 0.06, "colour_CIELAB": {"L*": 78, "a*": -3, "b*": 8, "C*": 9}, "sunlight_absorbed_by_an_opaque_piece_percent": 47, "daylight_through_a_10_nm_film_percent": 33, "width_of_hyperbolic_range_eV": 0.0, "absorption_of_a_small_sphere_in_water_um2_per_um3": {"400 to 700 nm": 27, "700 to 1350 nm": 8.1}, "mean_interband_ε2_from_800_to_2500_nm": 24}, "structure": {"cell": {"a": 3.523, "b": 4.811, "c": 6.997}, "sites": [["Y", "1a", 0, 0, 0], ["Y", "2t", 0.5, 0.5, 0.238], ["Mg", "1c", 0, 0, 0.5], ["N", "1e", 0, 0.5, 0]], "relaxed_in": "r²SCAN", "starting_structure": "a calculated one from the Alexandria database"}, "ground_state": {"method": "r²SCAN", "program": "dft", "energy_above_hull_meV_per_atom": 72, "magnetic_order": "none"}, "notes_on_the_results": {"notes": ["The free electrons' plasma energy is 2.78 eV (3.6 along a, 2.9 along b and 1.5 along c). The plasmon is given for light polarised along a, where the crystal conducts best. That polarisation's ε₁ first rises through zero at 1.52 eV, but with an ε₂ of 10 that is too damped to count as a plasmon. The lowest zero that is sharp, or has little loss, is the plasmon at 3.16 eV. By axis, the lowest plasmons are: 3.16 eV (a zero at 1.52 eV is too damped) along a, 7.83 eV (a zero at 1.30 eV is too damped) along b and none under 8 eV (a zero at 0.13 eV is too damped) along c.", "Up to 8 eV, the mean ε₂ of the transitions between bands has local peaks of 18 at 1.9 eV, 7.6 at 3.6 eV and 6.4 at 5.0 eV. For light polarised along a, the ε₂ of the transitions between bands is already over 1 at 0.3 eV, the lowest energy that is looked at, so no onset is given. It is over 1 at the plasmon, so no clear window, in which it would stay under 1, opens there.", "At 633 nm, by axis, ε is 1.9 + 19i along a, −1.9 + 18i along b and −2.9 + 16i along c. Depending on the polarisation, it reflects 51% along a, 54% along b and 54% along c, a contrast of 3 points.", "Between 0.5 and 5 eV, a small sphere of it in water absorbs with its most prominent peak at 3.08 eV, where its cross-section for each volume is 47 μm² per μm³ and ε is −0.86 + 4.2i for the polarisation that absorbs most. By 5 eV that cross-section has risen further, to 60. The sphere's plasmon needs ε₁ near −3.5 and a small ε₂.", "From 2.75 eV to 3.61 eV, ε₁ is negative for one polarisation and positive for another, and that is the widest of several such stretches. But to count as hyperbolic it has to be larger in size than ε₂ in both, and no such range is 0.05 eV wide. Within that stretch it comes nearest at 3.22 eV, where ε is 0.98 + 3.8i along a, 1.1 + 7.3i along b and −1.4 + 5.9i along c.", "The remaining notes are on the crystal's structure and ground state.", "Another structure of this formula, one from Alexandria in space group Pm-3m, lies 70 meV per atom below the crystal."]}, "run_times": {"this_property": ["r²SCAN single point with independent-particle optics (5 atoms, 500 k-points, 74 bands, k·p interpolation between the k-points): 52 s on 4 vCPUs (AMD EPYC)."]}}